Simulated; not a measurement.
{"formula": "KCuZrS3", "space_group": "Cmcm", "property": "refractive index and optical absorption", "method": {"name": "r²SCAN by independent particles, moved to HSE06's gap, without excitons, local fields, phonons or spin–orbit coupling", "program": "dft", "known_error": "In our tests on 54 crystals with direct gaps over 1.2 eV, it missed the refractive index measured below the gap by 3% on average, while Abbe numbers were about a quarter too high, and absorption near the edge was often only half the measured."}, "notes": ["The onsets share the error of HSE06's gap. In our tests on nine compounds of Cu with an early transition metal, HSE06 was usually too wide, by 0.3 eV on average, and in two such oxides of Ag it was within 0.25.", "The remaining notes are on the crystal's structure and ground state.", "r²SCAN puts Cu's and Ag's filled d levels too high, so such a compound's gap is typically 0.6 to 1.1 eV too narrow, and can close."], "caution": "Some of these results are doubtful; see the notes after them.", "values": {"refractive_index_at_long_wavelengths": 2.63, "electronic_permittivity": 6.9, "refractive_index_at_589_nm": 2.98, "refractive_index_at_589_nm_by_polarisation": {"along a": 2.98, "along b": 2.66, "along c": 3.27}, "birefringence_at_long_wavelengths": 0.427, "birefringence_at_589_nm": 0.604, "abbe_number": null, "onset_of_direct_absorption_at_1_per_μm_eV": 1.54, "onset_above_band_gap_eV": 0.05, "onset_of_direct_absorption_at_10_per_μm_eV": 2.59, "direct_absorption_at_589_nm_per_μm": 2.6, "efficiency_of_an_ideal_solar_cell_0.5_μm_thick_by_direct_absorption_percent": 28.4}, "structure": {"cell": {"a": 3.753, "b": 14.108, "c": 9.807}, "sites": [["K", "4c", 0, 0.2557, 0.25], ["Cu", "4c", 0, 0.5342, 0.25], ["Zr", "4a", 0, 0, 0], ["S", "4c", 0, 0.9368, 0.25], ["S", "8f", 0, 0.379, 0.5544]], "relaxed_in": "r²SCAN", "starting_structure": "a calculated one from the Materials Project"}, "measured": ["The measured optical gap is 1.4 eV, at an unstated temperature, by diffuse reflectance, on a powder, taken here to be of the form with space group Cmcm (Tassanov et al., Chemistry of Materials, 2026).", "A measured optical gap includes the effect of vibrations, which usually narrow it, by as much as 1 eV in the widest gaps. The exciton's binding lowers it too, and only some calculations include that. It can lie above a calculated one where the gap is indirect or forbidden, or where it is read from a Tauc plot, which depends on the kind of transition that is assumed."], "ground_state": {"method": "r²SCAN", "program": "dft", "energy_above_hull_meV_per_atom": 0, "magnetic_order": "none"}, "notes_on_the_results": {"notes": ["Every transition is moved up by 0.66 eV, which makes the least direct gap 1.51 eV, as in HSE06. The band gap in HSE06 is 1.49 eV, and without phonons nothing is absorbed between the two.", "The transition across r²SCAN's least direct gap, at Γ, is weak: its Kane energy 2|p|²/m is 0.14 eV, as a mean over polarisations (0.41 along a, 0.00 along b and 0.00 along c). The first transition at that point whose mean Kane energy is 1 eV or more lies 1.19 eV higher.", "Some polarisation reaches 1 per μm at 1.52 eV, and at 2.26 eV all of them do, a spread of 0.74 eV. By axis, it is first reached at 1.52 eV along a, 2.07 eV along b and 2.26 eV along c.", "Up to 9 eV, the mean ε₂, smoothed, has peaks of 12 at 3.5 eV and 7.8 at 6.5 eV.", "Light of 589 nm lies above the direct gap, so the index there is the real part of a complex one, which we haven't tested and which can change fast with the wavelength. The mean index rises by 0.4067 from 656 to 486 nm, for an Abbe number of 4.9, which doesn't count, since the crystal absorbs at or near those wavelengths.", "Sunlight (AM1.5G) offers 29.5 mA/cm² above the band gap of 1.49 eV, of which a film 500 nm thick on a mirror, with no reflection at its front, absorbs 26.1. With only the radiative loss of a perfect absorber with that gap, a film's efficiency would be 28.4%."]}, "run_times": {"this_property": ["HSE06 single point with band energies (12 atoms, 81 k-points, bands at 5 k-points): 31 s on 16 vCPUs (AMD EPYC).", "r²SCAN single point with independent-particle optics, 2 runs (12 atoms, 144 k-points): 18 s (1 k-point for the optics, 28 empty bands) and 6.3 min (60 empty bands) on 4 vCPUs (AMD EPYC).", "Together these used 35 vCPU-minutes."]}}